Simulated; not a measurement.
{"molecule": "YH(NEtMe)2", "what": "How bis(ethylmethylamido)hydridoyttrium ionises, takes up an electron and breaks into ions, in the gas", "formula": "C6H17N2Y", "ligands": {"NEtMe": "ethylmethylamido"}, "about": "Each species is calculated as one molecule in vacuum, in its lowest form found. Molecules are chosen to fill series, and some have never been made.", "series": ["The ions of MH(NEtMe)2, in the gas", "The ions of Y(NEtMe)2X, in the gas", "The ions of YHX2, in the gas", "Ions by the loss of H from MH(NEtMe)2, in the gas", "Ions by the loss of X from Y(NEtMe)2X, in the gas", "Ions by the loss of H from YHX2, in the gas", "Ions by the loss of NEtMe from MH(NEtMe)2, in the gas", "Ions by the loss of NEtMe from Y(NEtMe)2X, in the gas", "Ions by the loss of X from YHX2, in the gas"], "method": {"program": "PySCF 2.15.1, with density fitting. Our own code converges most of its orbitals, by direct minimisation, moves the atoms, and does some of its sums in a faster order.", "structures": "Relaxed in ωB97X-D3(BJ) and def2-TZVP (def2-SVP on C and H past 12 atoms), with core potentials beyond Kr, and with diffuse s and p functions for an anion. Differences of its forces gave the harmonic vibrations. Hirshfeld's charges and spins rest on spherical, spin-restricted Hartree–Fock atoms in their ground configurations, with fractional fillings.", "search": "A neutral's shapes, conformers and spins were searched with the learned potential OrbMol-v2, and then with DFT. Each ion was relaxed in its likely spins, first in def2-SVP, from the neutral's structure, from forms that the potential proposed and, with up to 8 atoms, from stretched and bent ones. It's the lowest form that any start reached, even if its bonds changed. Other isomers weren't searched for, and may lie lower.", "energies": "Differences of single points on those structures, with all electrons and scalar relativity (X2C), in x2c-TZVPPall with diffuse s, p and d functions (on H, x2c-TZVPall with a diffuse s). Each electronic state is the lowest found in ωB97X-D3(BJ), and the other methods start from it. Open shells are unrestricted, and so is a singlet where that was found to lower it. The main method is ωB97M-V, whose VV10 term is added after convergence, and B2GP-PLYP is a double hybrid. Each species has the spin that is lowest in ωB97M-V, unless all three other functionals put another lower. PBE0, and r²SCAN more so, tend to spread a hole or an extra electron too widely, which makes such ions too stable. An anion counts only if it holds its electron, in ωB97M-V and at its own structure, since the energy of one that doesn't depends on the basis.", "shared_terms": "Every method's value includes the same spin–orbit shift, from two-component X2C with Boettger's screening, in a split-valence basis, with 30% exact and 70% non-collinear Slater exchange, whose spin part is scaled where a transition metal's spin would otherwise change. In tests that scaling itself lowered a state by up to 0.14 eV (2% of an ionisation energy), and which states had it isn't recorded. The shift can also miss much of a degenerate level's lowering, which matters most in small radicals of heavy metals. Adiabatic values and thresholds are for 0 K, with the same unscaled zero-point energies. Vertical ones have none. An affinity is positive where the anion lies below the neutral.", "neutrals_whose_search_was_refined_in_PBE0-D3(BJ)_in_dft": ["YH(NEtMe)2", "Y(NEtMe)2", "NEtMe"]}, "checks_against_measurements": ["On 24 measured vertical ionisation energies of transition metals' compounds (d⁰ and d¹⁰ halides and oxides, metallocenes and two carbonyls), ωB97M-V is off by a mean of 0.22 eV (2.3%), which passes the limit of 5% that was set beforehand, as do its trends. It had no case like this one, so this counts as unchecked.", "On 23 measured adiabatic ionisation energies of transition metals' compounds (small oxides, carbonyls, Cp compounds and three monofluorides), ωB97M-V is off by a mean of 0.22 eV (2.9%), which passes the limit of 5% that was set beforehand, as do its trends. It had no case like this one, so this counts as unchecked.", "On 36 measured adiabatic electron affinities of transition metals' compounds (mostly oxides and carbonyls, with only two halides), ωB97M-V is off by a mean of 0.20 eV (9.8%), which passes the limit of 12% that was set beforehand, as do its trends. It had no case like this one, so this counts as unchecked.", "On 14 measured vertical detachment energies (two thirds of them of metal halides' closed-shell anions), ωB97M-V is off by a mean of 0.13 eV (2.7%), but that is too few to judge. It gave no value for 1 more. Its mean signed error is -2.0%, and its largest is 0.22 eV. Its differences between related molecules are 17% off, and 5 of the 5 that are clearly not zero have the right sign. The other methods' mean errors are PBE0-D3(BJ) 11.1% on 14, r²SCAN-D4 15.0% on 14, B2GP-PLYP-D3(BJ) 5.4% on 14, CCSD(T) 1.2% on 14.", "On 16 measured thresholds of dissociative ionisation (of halomethanes, three hydrides and three carbonyls), ωB97M-V is off by a mean of 0.25 eV (2.1%), which passes the limit of 3% that was set beforehand, as do its trends. It had no case like this one, so this counts as unchecked.", "Vertical affinities and the other thresholds have no check of their own."], "check_of_the_search": "120 of these molecules, of up to 25 atoms, were drawn at random and calculated again from other starts, with twice the search. Of 63 main-group ones, 59 kept their ionisation energies and adiabatic affinity within 0.05 eV (about 0.5% of an ionisation energy), and in 1 a value changed by over 0.2 eV or only one search found the ion. Of 57 with a transition metal, 54 kept their ionisation energies and adiabatic affinity within 0.05 eV (about 0.5% of an ionisation energy), and in none a value changed by over 0.2 eV or only one search found the ion.", "check_in_a_second_code": "Psi4 1.11 repeated ωB97M-V's single points for 56 small molecules drawn at random, from its own first guess and with no search for the electronic state. Of 99 adiabatic ionisation energies and affinities, 88 agree within 0.02 eV (about 0.2% of an ionisation energy, or 1% of an affinity), and 9 differ by over 0.1 eV. In 8 of those Psi4's total energies are the higher, as they would be if it stopped in a higher state. The median difference is 0.3 meV. ", "ionisation": {"vertical_ionisation_energy": {"eV": {"ωB97M-V": 7.67, "PBE0-D3(BJ)": 7.23, "r²SCAN-D4": 6.99, "B2GP-PLYP-D3(BJ)": 7.65}, "agreement": "They agree on its sign, and span 0.68 eV (9% of ωB97M-V's).", "of_which_eV": {"spin–orbit": 0.0}}, "adiabatic_ionisation_energy": {"the_ion_is": "rearranged", "eV": {"ωB97M-V": 6.96, "PBE0-D3(BJ)": 6.84, "r²SCAN-D4": 6.71, "B2GP-PLYP-D3(BJ)": 6.95}, "agreement": "They agree on its sign, and span 0.25 eV (4% of ωB97M-V's).", "of_which_eV": {"zero-point": -0.03, "spin–orbit": 0.0}}, "the_ion's_relaxation_from_the_neutral's_structure_in_ωB97M-V_eV": -0.68, "the_orbital_that_is_emptied_in_ωB97M-V": {"percent_on": {"N 2p": 71, "H 1s": 14, "Y 4d": 6, "C 2p": 5}, "rms_radius_Å": 1.7, "without_that_electron_it_is_a": "doublet"}, "notes": ["YH(NEtMe)2⁺ has 2 new Y–C contacts at a bonding distance (2.69, 3.03 Å) and 2 new Y–H contacts at a bonding distance (2.53, 2.54 Å).", "A spectrum is unlikely to show the adiabatic value, since that form is so unlike the neutral, and a barrier may lie between them.", "In the search's def2-SVP, the lowest form with the neutral's bonds is a doublet 0.2 eV higher, which may not be a minimum."]}, "attachment": {"vertical_electron_affinity": {"eV": {"ωB97M-V": 0.07, "PBE0-D3(BJ)": 0.27, "r²SCAN-D4": 0.36, "B2GP-PLYP-D3(BJ)": 0.17}, "agreement": "They agree on its sign, and span 0.29 eV (414% of ωB97M-V's).", "of_which_eV": {"spin–orbit": 0.0}}, "adiabatic_electron_affinity": {"eV": {"ωB97M-V": 0.38, "PBE0-D3(BJ)": 0.54, "r²SCAN-D4": 0.59, "B2GP-PLYP-D3(BJ)": 0.48}, "agreement": "They agree on its sign, and span 0.21 eV (55% of ωB97M-V's).", "of_which_eV": {"zero-point": 0.06, "spin–orbit": 0.0}}, "anion's_vertical_detachment_energy": {"eV": {"ωB97M-V": 0.6, "PBE0-D3(BJ)": 0.77, "r²SCAN-D4": 0.78, "B2GP-PLYP-D3(BJ)": 0.71}, "agreement": "They agree on its sign, and span 0.18 eV (30% of ωB97M-V's).", "of_which_eV": {"spin–orbit": 0.0}}, "the_ion's_relaxation_from_the_neutral's_structure_in_ωB97M-V_eV": -0.25, "the_extra_electron's_orbital_in_the_relaxed_anion_in_ωB97M-V": {"percent_on": {"Y 5s": 37, "Y 4d": 25, "H 1s": 4, "beyond the free atoms' filled and partly filled shells": 30}, "rms_radius_Å": 2.7, "without_that_electron_it_is_a": "singlet"}}, "breaking": {"a_threshold_is": "The least energy that an electron has to bring, for two parts at rest in their lowest forms. An ion can appear later than that, since no barrier or rate of breaking is calculated, and attachment happens only at the molecule's resonances, which aren't calculated either. A negative threshold means that the step gives out energy. To break a bond into neutrals or an ion pair, an electron usually has to excite the molecule first, which can take several eV more than the energy given. Only the breaks that are listed were calculated, and another, such as one within a ligand or the loss of H2 or HX, may need less.", "breaks": [{"parts": [{"species": "Y(NEtMe)2", "name": "bis(ethylmethylamido)yttrium", "spins": {"Y(NEtMe)2": "doublet", "Y(NEtMe)2⁺": "singlet", "Y(NEtMe)2⁻": "singlet"}, "in_ωB97M-V_eV": {"adiabatic ionisation energy, to Y(NEtMe)2⁺ (rearranged)": 4.77, "adiabatic electron affinity": 0.74}, "notes": ["Y(NEtMe)2⁺ has 2 new Y–C contacts at a bonding distance (2.81 Å).", "In the search's def2-SVP, the lowest form with the neutral's bonds is a singlet 0.4 eV higher, which may not be a minimum."]}, {"species": "H", "name": "hydrogen atom", "spins": {"H": "doublet", "H⁺": "singlet", "H⁻": "singlet"}, "in_ωB97M-V_eV": {"adiabatic ionisation energy": 13.45, "adiabatic electron affinity": 0.76}}], "thresholds": [{"bond dissociation energy at 0 K": "YH(NEtMe)2 → Y(NEtMe)2 + H", "eV": {"ωB97M-V": 3.17, "PBE0-D3(BJ)": 2.92, "r²SCAN-D4": 2.97, "B2GP-PLYP-D3(BJ)": 2.97}, "agreement": "They agree on its sign, and span 0.25 eV (8% of ωB97M-V's).", "of_which_eV": {"zero-point": -0.14, "spin–orbit": 0.0}}, {"dissociative ionisation": "e⁻ + YH(NEtMe)2 → Y(NEtMe)2⁺ (rearranged) + H + 2 e⁻", "eV": {"ωB97M-V": 7.94, "PBE0-D3(BJ)": 7.76, "r²SCAN-D4": 7.79, "B2GP-PLYP-D3(BJ)": 7.77}, "agreement": "They agree on its sign, and span 0.18 eV (2% of ωB97M-V's).", "of_which_eV": {"zero-point": -0.11, "spin–orbit": 0.0}, "dissociation_energy_of_YH(NEtMe)2⁺_into_these_in_ωB97M-V_eV": 0.97}, {"dissociative ionisation": "e⁻ + YH(NEtMe)2 → Y(NEtMe)2 + H⁺ + 2 e⁻", "eV": {"ωB97M-V": 16.62, "PBE0-D3(BJ)": 16.56, "r²SCAN-D4": 16.57, "B2GP-PLYP-D3(BJ)": 16.55}, "agreement": "They agree on its sign, and span 0.07 eV (0% of ωB97M-V's).", "of_which_eV": {"zero-point": -0.14, "spin–orbit": 0.0}, "dissociation_energy_of_YH(NEtMe)2⁺_into_these_in_ωB97M-V_eV": 9.66}, {"dissociative attachment": "e⁻ + YH(NEtMe)2 → Y(NEtMe)2⁻ + H", "eV": {"ωB97M-V": 2.43, "PBE0-D3(BJ)": 2.31, "r²SCAN-D4": 2.4, "B2GP-PLYP-D3(BJ)": 2.3}, "agreement": "They agree on its sign, and span 0.13 eV (5% of ωB97M-V's).", "of_which_eV": {"zero-point": -0.19, "spin–orbit": 0.0}, "dissociation_energy_of_YH(NEtMe)2⁻_into_these_in_ωB97M-V_eV": 2.81}, {"dissociative attachment": "e⁻ + YH(NEtMe)2 → Y(NEtMe)2 + H⁻", "eV": {"ωB97M-V": 2.41, "PBE0-D3(BJ)": 2.34, "r²SCAN-D4": 2.29, "B2GP-PLYP-D3(BJ)": 2.47}, "agreement": "They agree on its sign, and span 0.18 eV (7% of ωB97M-V's).", "of_which_eV": {"zero-point": -0.14, "spin–orbit": 0.0}, "dissociation_energy_of_YH(NEtMe)2⁻_into_these_in_ωB97M-V_eV": 2.79}, {"ion pair": "e⁻ + YH(NEtMe)2 → Y(NEtMe)2⁺ (rearranged) + H⁻ + e⁻", "eV": {"ωB97M-V": 7.17, "PBE0-D3(BJ)": 7.18, "r²SCAN-D4": 7.11, "B2GP-PLYP-D3(BJ)": 7.26}, "agreement": "They agree on its sign, and span 0.15 eV (2% of ωB97M-V's).", "of_which_eV": {"zero-point": -0.11, "spin–orbit": 0.0}}]}, {"parts": [{"species": "YH(NEtMe)", "name": "(ethylmethylamido)hydridoyttrium", "spins": {"YH(NEtMe)": "doublet", "YH(NEtMe)⁺": "singlet", "YH(NEtMe)⁻": "singlet"}, "in_ωB97M-V_eV": {"adiabatic ionisation energy, to YH(NEtMe)⁺ (rearranged)": 5.33, "adiabatic electron affinity": 0.72}, "notes": ["YH(NEtMe)⁺ has 2 new Y–C contacts at a bonding distance (2.60, 2.78 Å) and 2 new Y–H contacts at a bonding distance (2.45, 2.48 Å).", "In the search's def2-SVP, the lowest form with the neutral's bonds is a triplet 2.1 eV higher, which may not be a minimum."]}, {"species": "NEtMe", "name": "ethylmethylaminyl radical", "spins": {"NEtMe": "doublet", "NEtMe⁺": "singlet", "NEtMe⁻": "singlet"}, "in_ωB97M-V_eV": {"adiabatic ionisation energy, to NEtMe⁺ (rearranged)": 5.19, "adiabatic electron affinity": 0.57}, "notes": ["NEtMe⁺ has 1 stretched or broken C–H bond (1.97 Å) and 1 new N–H contact at a bonding distance (1.02 Å).", "In the search's def2-SVP, the lowest form with the neutral's bonds is a triplet 3.6 eV higher, which may not be a minimum."]}], "thresholds": [{"bond dissociation energy at 0 K": "YH(NEtMe)2 → YH(NEtMe) + NEtMe", "eV": {"ωB97M-V": 3.71, "PBE0-D3(BJ)": 3.53, "r²SCAN-D4": 3.43, "B2GP-PLYP-D3(BJ)": 3.72}, "agreement": "They agree on its sign, and span 0.29 eV (8% of ωB97M-V's).", "of_which_eV": {"zero-point": -0.12, "spin–orbit": 0.0}}, {"dissociative ionisation": "e⁻ + YH(NEtMe)2 → YH(NEtMe)⁺ (rearranged) + NEtMe + 2 e⁻", "eV": {"ωB97M-V": 9.04, "PBE0-D3(BJ)": 8.91, "r²SCAN-D4": 8.8, "B2GP-PLYP-D3(BJ)": 9.1}, "agreement": "They agree on its sign, and span 0.30 eV (3% of ωB97M-V's).", "of_which_eV": {"zero-point": -0.07, "spin–orbit": 0.0}, "dissociation_energy_of_YH(NEtMe)2⁺_into_these_in_ωB97M-V_eV": 2.07}, {"dissociative ionisation": "e⁻ + YH(NEtMe)2 → YH(NEtMe) + NEtMe⁺ (rearranged) + 2 e⁻", "eV": {"ωB97M-V": 8.9, "PBE0-D3(BJ)": 8.81, "r²SCAN-D4": 8.8, "B2GP-PLYP-D3(BJ)": 8.9}, "agreement": "They agree on its sign, and span 0.10 eV (1% of ωB97M-V's).", "of_which_eV": {"zero-point": 0.01, "spin–orbit": 0.0}, "dissociation_energy_of_YH(NEtMe)2⁺_into_these_in_ωB97M-V_eV": 1.94}, {"dissociative attachment": "e⁻ + YH(NEtMe)2 → YH(NEtMe)⁻ + NEtMe", "eV": {"ωB97M-V": 2.99, "PBE0-D3(BJ)": 2.9, "r²SCAN-D4": 2.88, "B2GP-PLYP-D3(BJ)": 3.02}, "agreement": "They agree on its sign, and span 0.14 eV (5% of ωB97M-V's).", "of_which_eV": {"zero-point": -0.17, "spin–orbit": 0.0}, "dissociation_energy_of_YH(NEtMe)2⁻_into_these_in_ωB97M-V_eV": 3.37}, {"dissociative attachment": "e⁻ + YH(NEtMe)2 → YH(NEtMe) + NEtMe⁻", "eV": {"ωB97M-V": 3.14, "PBE0-D3(BJ)": 3.04, "r²SCAN-D4": 2.93, "B2GP-PLYP-D3(BJ)": 3.16}, "agreement": "They agree on its sign, and span 0.23 eV (7% of ωB97M-V's).", "of_which_eV": {"zero-point": -0.2, "spin–orbit": 0.0}, "dissociation_energy_of_YH(NEtMe)2⁻_into_these_in_ωB97M-V_eV": 3.52}, {"ion pair": "e⁻ + YH(NEtMe)2 → YH(NEtMe)⁻ + NEtMe⁺ (rearranged) + e⁻", "eV": {"ωB97M-V": 8.18, "PBE0-D3(BJ)": 8.18, "r²SCAN-D4": 8.25, "B2GP-PLYP-D3(BJ)": 8.19}, "agreement": "They agree on its sign, and span 0.07 eV (1% of ωB97M-V's).", "of_which_eV": {"zero-point": -0.04, "spin–orbit": 0.0}}]}], "notes": ["In ωB97M-V the lowest dissociative ionisation here is e⁻ + YH(NEtMe)2 → Y(NEtMe)2⁺ (rearranged) + H + 2 e⁻, at 7.94 eV. It's the lowest in the other methods too.", "Of the thresholds given, the lowest whose ion keeps its own bonds is e⁻ + YH(NEtMe)2 → Y(NEtMe)2 + H⁺ + 2 e⁻, at 16.62 eV.", "In ωB97M-V the lowest dissociative attachment here is e⁻ + YH(NEtMe)2 → Y(NEtMe)2 + H⁻, at 2.41 eV. Another is lower in PBE0-D3(BJ) and B2GP-PLYP-D3(BJ)."]}, "structures": [{"species": "YH(NEtMe)2", "spin": "singlet", "in_ωB97X-D3(BJ)": {"parts": [{"part": "Y", "count": 1, "Hirshfeld_charge_e": 0.74}, {"part": "H", "count": 1, "distances_Å": {"Y–H": 2.033}, "Hirshfeld_charge_e": -0.28}, {"part": "NEtMe", "count": 1, "distances_Å": {"Y–N": 2.138}, "Hirshfeld_charge_e": -0.22}, {"part": "NEtMe", "count": 1, "distances_Å": {"Y–N": 2.133}, "Hirshfeld_charge_e": -0.24}], "angles_degrees": {"H–Y–N": [117, 118], "N–Y–N": [125]}, "zero_point_energy_eV": 6.121, "atoms_Å": "Y 0.000 0.000 0.000; H -0.312 1.995 -0.232; C 0.312 -3.135 1.599; C 0.017 -2.052 2.628; N -0.115 -0.761 1.995; C -0.394 0.305 2.939; H 1.252 -2.920 1.062; H 0.414 -4.126 2.067; H -0.500 -3.200 0.854; H -0.908 -2.314 3.184; H 0.828 -2.037 3.388; H -0.483 1.280 2.415; H -1.346 0.153 3.487; H 0.406 0.425 3.699; C -0.692 -0.319 -3.874; C 0.434 -0.201 -2.843; N 0.379 -1.162 -1.748; C 0.641 -2.521 -2.167; H -0.612 0.471 -4.638; H -0.662 -1.290 -4.393; H -1.676 -0.228 -3.385; H 0.389 0.830 -2.420; H 1.413 -0.255 -3.363; H -0.136 -2.926 -2.844; H 1.610 -2.608 -2.702; H 0.686 -3.190 -1.294"}}, {"species": "YH(NEtMe)2⁺", "spin": "doublet", "⟨S²⟩_in_ωB97M-V": 0.75, "starts_relaxed": {"by the learned potential": 33, "by DFT": 3}, "in_ωB97X-D3(BJ)": {"parts": [{"part": "Y", "count": 1, "Hirshfeld_charge_e": 0.73, "Hirshfeld_spin": 0.03}, {"part": "H", "count": 1, "distances_Å": {"Y–H": 1.965}, "Hirshfeld_charge_e": -0.25, "Hirshfeld_spin": 0.0}, {"part": "NEtMe", "count": 1, "distances_Å": {"Y–N": 2.396}, "Hirshfeld_charge_e": 0.49, "Hirshfeld_spin": 0.95}, {"part": "NEtMe", "count": 1, "distances_Å": {"Y–N": 2.065}, "Hirshfeld_charge_e": 0.03, "Hirshfeld_spin": 0.01}], "angles_degrees": {"H–Y–N": [104, 110], "N–Y–N": [105]}, "zero_point_energy_eV": 6.09, "atoms_Å": "Y 0.000 0.000 0.000; H -0.442 1.879 -0.367; C 0.757 -2.032 2.111; C -0.505 -1.542 2.814; N -1.113 -0.466 2.070; C -2.300 0.116 2.630; H 1.514 -1.227 2.035; H 1.245 -2.841 2.672; H 0.524 -2.447 1.112; H -1.242 -2.360 2.925; H -0.287 -1.194 3.842; H -2.638 0.969 2.026; H -3.102 -0.646 2.671; H -2.118 0.444 3.670; C 1.392 -0.785 -2.167; C 0.049 -1.479 -2.449; N -0.913 -1.236 -1.380; C -2.226 -1.791 -1.642; H 2.125 -0.999 -2.956; H 1.311 0.324 -2.149; H 1.887 -1.153 -1.237; H 0.238 -2.562 -2.579; H -0.330 -1.101 -3.417; H -2.664 -1.384 -2.572; H -2.194 -2.892 -1.739; H -2.915 -1.547 -0.817"}}, {"species": "YH(NEtMe)2⁻", "spin": "doublet", "⟨S²⟩_in_ωB97M-V": 0.75, "starts_relaxed": {"by the learned potential": 33, "by DFT": 3}, "in_ωB97X-D3(BJ)": {"parts": [{"part": "Y", "count": 1, "Hirshfeld_charge_e": 0.12, "Hirshfeld_spin": 0.87}, {"part": "H", "count": 1, "distances_Å": {"Y–H": 2.071}, "Hirshfeld_charge_e": -0.3, "Hirshfeld_spin": 0.01}, {"part": "NEtMe", "count": 1, "distances_Å": {"Y–N": 2.18}, "Hirshfeld_charge_e": -0.4, "Hirshfeld_spin": 0.05}, {"part": "NEtMe", "count": 1, "distances_Å": {"Y–N": 2.193}, "Hirshfeld_charge_e": -0.41, "Hirshfeld_spin": 0.07}], "angles_degrees": {"H–Y–N": [107, 111], "N–Y–N": [107]}, "zero_point_energy_eV": 6.056, "atoms_Å": "Y 0.000 0.000 0.000; H -0.425 2.022 -0.132; C -1.690 -3.132 0.482; C -2.157 -2.101 1.506; N -1.426 -0.868 1.403; C -1.799 0.069 2.435; H -0.621 -3.362 0.630; H -2.261 -4.072 0.573; H -1.803 -2.747 -0.543; H -3.255 -1.933 1.375; H -2.054 -2.538 2.528; H -1.235 1.018 2.329; H -2.877 0.348 2.402; H -1.597 -0.313 3.462; C -2.538 0.034 -2.101; C -1.517 -0.916 -2.725; N -0.316 -0.984 -1.935; C 0.618 -1.949 -2.451; H -3.452 0.106 -2.715; H -2.830 -0.315 -1.095; H -2.117 1.047 -1.992; H -1.300 -0.585 -3.769; H -1.984 -1.925 -2.834; H 0.193 -2.980 -2.496; H 0.969 -1.708 -3.482; H 1.520 -2.000 -1.813"}}], "run_times": ["ωB97X-D3(BJ) relaxations of a neutral species, with its vibrations, and its single points in four functionals and with spin–orbit coupling, and its ions at that structure, its Hartree–Fock orbitals and its dipole in small fields, in PySCF, 2 runs (25 to 26 atoms): 1,396 to 1,531 s each on 16 vCPUs (AMD EPYC, Intel Xeon).", "search over the ions' shapes, conformers and spins, with the learned potential OrbMol-v2, 4 runs (12 to 26 atoms): 66 to 196 s each on 4 vCPUs (AMD EPYC).", "ωB97X-D3(BJ) relaxations of a cation, with its vibrations, and its single points in four functionals and with spin–orbit coupling, in PySCF, 2 runs (25 to 26 atoms): 891 to 1,652 s each on 16 vCPUs (Intel Xeon).", "ωB97X-D3(BJ) relaxations of an anion, with its vibrations, and its single points in four functionals and with spin–orbit coupling, in PySCF, 2 runs (25 to 26 atoms): 1,666 to 2,070 s each on 16 vCPUs (AMD EPYC).", "ωB97X-D3(BJ) relaxations of a neutral species, with its vibrations, and its single points in four functionals and with spin–orbit coupling, and its ions at that structure, its Hartree–Fock orbitals and its dipole in small fields, in PySCF, 2 runs (1 to 12 atoms): 6 to 809 s each on 4 vCPUs (AMD EPYC).", "ωB97X-D3(BJ) relaxations of a cation, with its vibrations, and its single points in four functionals and with spin–orbit coupling, in PySCF, 2 runs (1 to 12 atoms): 4 to 528 s each on 4 vCPUs (AMD EPYC).", "ωB97X-D3(BJ) relaxations of an anion, with its vibrations, and its single points in four functionals and with spin–orbit coupling, in PySCF, 2 runs (1 to 12 atoms): 4 to 595 s each on 4 vCPUs (AMD EPYC).", "search over shapes, conformers and spins, with the learned potential OrbMol-v2 (14 atoms): 38 s on 4 vCPUs (AMD EPYC).", "ωB97X-D3(BJ) relaxations of a neutral species, with its vibrations, and its single points in four functionals and with spin–orbit coupling, and its ions at that structure, its Hartree–Fock orbitals and its dipole in small fields, in PySCF (14 atoms): 929 s on 8 vCPUs (AMD EPYC).", "ωB97X-D3(BJ) relaxations of a cation, with its vibrations, and its single points in four functionals and with spin–orbit coupling, in PySCF (14 atoms): 347 s on 8 vCPUs (AMD EPYC).", "ωB97X-D3(BJ) relaxations of an anion, with its vibrations, and its single points in four functionals and with spin–orbit coupling, in PySCF (14 atoms): 940 s on 8 vCPUs (AMD EPYC)."]}